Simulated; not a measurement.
{"film": "porous organosilicate glass (SiCOH) with two methyl groups to three Si", "gas": "HF", "method": "Plane-wave PAW DFT in VASP 6.6.1, at Γ, in fixed periodic cells with one neutral molecule or atom of the gas. The learned potential PET-MAD-S 1.6, with D3, proposed the sites and paths, and chose the optimiser's steps. Any structure here was then relaxed on r²SCAN+rVV10's own forces, with a cutoff of 400 eV and VASP's standard PAW datasets for most non-metals. Those settings also gave the vibrations, and leave multiple bonds such as N₂'s about 1% too long. Energies are single points at those structures, with more accurate datasets and a cutoff of 600 eV, in r²SCAN+rVV10, rev-vdW-DF2, PBE0-D3(BJ) and r²SCAN. The last lacks long-range dispersion, and any of them may prefer another site or path than the first's. Spin is assumed to be absent. Energies have no zero-point or thermal term, unless they say so.", "cells": "The film is modelled by 5 periodic cells, with no surface, which were chosen from 12 for a low energy and a wide gap. Each was built from chosen groups, with no dangling bond, by Wooten, Winer and Weaire's bond switching on our own rough springs, at a chosen 1.12 g/cm³ and around a pore about 1 nm wide, so its chemistry is assumed, and a deposited film has more defects. The learned potential PET-MAD-S 1.6 then relaxed each, with or without a brief anneal, and kept whichever of 50 or more local disturbances lowered it, and r²SCAN+rVV10 relaxed it to zero stress. This case tried 5 of them, with their atoms relaxed again in VASP.", "check_against_measurements": "This case has no verdict of its own. r²SCAN+rVV10's medians, with zero-point energy, were compared with measurements by marks that were set beforehand. For He, Ne, H₂, O₂, Ar and N₂ in plain, melt-quenched amorphous SiO₂ they're 0.07 eV from silica glass's heats of solution on average, and five bind too strongly. That passes the mark of 0.1 eV, but is 64% of their mean size, so it shows little more than that they're small. SiO₂ of ordinary density that was built by bond switching does the same.", "known_errors": "These are in r²SCAN+rVV10, with percentages of the values' mean size. A case's cells scatter by 0.12 eV (33%) on average, as a standard deviation, so a median of five is itself rough. In cells of 22 films, nearly all of light elements, eight k-points, relaxing at the final settings, or single points in a second code (our DFT code) each moved the value by at most 0.006 eV (under 2%) on average, as did eight copies of the cell with one molecule, in the learned potential. A harder search from another seed found a site more than 0.05 eV lower in 1 of 30 cells, by 0.38 eV (57% of that one).", "film_alone": {"atoms_in_a_cell": {"Si": 27, "C": 18, "O": 45, "H": 54}, "density_g_per_cm3": 1.32, "median_gap_at_Γ_eV": {"r²SCAN+rVV10": 6.24, "rev-vdW-DF2": 5.26, "PBE0-D3(BJ)": 7.77, "r²SCAN": 6.38}}, "definitions": "A cell's energy of solution is that of moving one molecule or atom from the vacuum to the lowest site found in that cell, and is negative where it binds. The gas has to stay whole, with no new covalent bond, though it may bind to a metal's ion, and H₂O, NH₃, HF and H₂ to any cation. The potential relaxed it from dozens of starts in each cell, and r²SCAN+rVV10 from the lowest few of those. A real film also has rare sites that cells so small lack, which could hold the first of a gas more tightly. The gas's vibrations are harmonic, with the film held. One whose force constant is negative or under 0.05 eV/Å² is listed as soft, and is raised to that wherever it's used. The film's strain energy is that of its atoms as they stand, with the gas taken away, minus the relaxed film's. Two of the film's atoms count as bonded up to 0.33 Å beyond their covalent radii's sum, but not a metal to a metal, Si or Ge, nor two cations that only share an edge. A bond is listed as broken or made only if their distance also changes by more than 0.5 Å.", "cells_with_a_value": 5, "free_gas_in_r²SCAN+rVV10": {"bonds_Å": [0.929], "wavenumbers_per_cm": [4100]}, "median_energy_of_solution_eV": {"r²SCAN+rVV10": -0.51, "rev-vdW-DF2": -0.48, "PBE0-D3(BJ)": -0.46, "r²SCAN": -0.43}, "methods_with_dispersion_agree": {"on_the_sign": true, "spread_eV": 0.05, "as_a_percent_of_r²SCAN+rVV10's": 10}, "r²SCAN+rVV10's_median_with_the_gas's_zero-point_energy_eV": -0.44, "by_cell": {"cell 1": {"energy_above_the_free_gas_eV": {"r²SCAN+rVV10": -0.51, "rev-vdW-DF2": -0.48, "PBE0-D3(BJ)": -0.45, "r²SCAN": -0.41}, "r²SCAN+rVV10": {"zero-point_energy_above_the_free_gas's_eV": 0.07, "gas's_wavenumbers_per_cm": [40, 70, 180, 700, 800, 3460], "gas's_bonds_Å": [0.956], "nearest_contacts_Å": "H···O 1.66, H···Si 2.73, H···Si 2.79, H···O 2.81, F···H 2.91, F···H 2.96", "gas's_Bader_charge": -0.05, "from_its_centre_to_the_untouched_film's_nearest_atom_Å": 2.62, "film's_largest_move_Å": "H 0.23", "film's_strain_energy_eV": 0.06, "film's_bonds_changed": "none", "gas's_atoms_from_its_centre_Å": "F -0.03 0.02 0.04; H 0.48 -0.29 -0.72", "film's_atoms_within_4_Å_of_that_centre": "O 1.45 -0.74 -1.98; H -2.12 1.66 1.21; H 0.79 2.80 -0.55; O -2.29 1.23 -1.83; H 2.96 -0.90 0.77; H -2.01 -0.82 2.46; O -0.85 -0.54 -3.18; Si 3.04 -0.44 -1.63; O -3.47 -0.65 -0.35; H -1.84 -2.47 1.87; Si -1.44 0.98 -3.16; Si 0.65 -1.16 -3.36; Si -3.43 0.94 -0.71; O 3.22 1.16 -1.47; C -3.11 1.91 0.81; C 3.54 -1.29 -0.08; O -0.23 2.04 -3.21; C 1.72 3.38 -0.56; C -1.93 -1.86 2.78; H 2.16 3.32 0.44"}}, "cell 2": {"energy_above_the_free_gas_eV": {"r²SCAN+rVV10": -0.53, "rev-vdW-DF2": -0.48, "PBE0-D3(BJ)": -0.46, "r²SCAN": -0.43}, "r²SCAN+rVV10": {"zero-point_energy_above_the_free_gas's_eV": 0.07, "gas's_wavenumbers_per_cm": [50, 90, 190, 710, 840, 3420], "gas's_bonds_Å": [0.958], "nearest_contacts_Å": "H···O 1.64, F···H 2.38, F···H 2.51, H···Si 2.67, H···Si 2.80, H···H 2.82", "gas's_Bader_charge": -0.05, "from_its_centre_to_the_untouched_film's_nearest_atom_Å": 2.24, "film's_largest_move_Å": "H 0.18", "film's_strain_energy_eV": 0.05, "film's_bonds_changed": "none", "gas's_atoms_from_its_centre_Å": "F -0.03 -0.02 -0.03; H 0.50 0.43 0.63", "film's_atoms_within_4_Å_of_that_centre": "H 2.10 -0.06 -1.10; O 1.58 1.02 1.71; H 0.30 -1.67 -1.90; H 1.20 2.74 -0.81; O -1.63 -1.52 2.31; H -0.01 3.30 0.36; C 3.17 -0.29 -1.02; Si 2.13 -0.24 2.63; O 0.81 -1.01 3.15; C 1.06 3.31 0.12; C 0.77 -2.51 -2.42; Si 2.04 2.59 1.49; O 3.01 -1.22 1.69; Si -0.33 -2.14 3.02; H 3.68 0.62 -0.69; Si 3.45 -1.66 0.19; O 2.60 -2.98 -0.22"}}, "cell 3": {"energy_above_the_free_gas_eV": {"r²SCAN+rVV10": -0.51, "rev-vdW-DF2": -0.48, "PBE0-D3(BJ)": -0.46, "r²SCAN": -0.42}, "r²SCAN+rVV10": {"zero-point_energy_above_the_free_gas's_eV": 0.07, "gas's_wavenumbers_per_cm": [40, 70, 180, 680, 730, 3550], "gas's_bonds_Å": [0.952], "nearest_contacts_Å": "H···O 1.69, F···H 2.48, F···H 2.56, H···O 2.68, H···H 2.75, H···Si 2.77", "gas's_Bader_charge": -0.04, "from_its_centre_to_the_untouched_film's_nearest_atom_Å": 2.54, "film's_largest_move_Å": "H 1.83", "film's_strain_energy_eV": 0.06, "film's_bonds_changed": "none", "gas's_atoms_from_its_centre_Å": "F 0.02 -0.04 0.01; H -0.30 0.81 -0.27", "film's_atoms_within_4_Å_of_that_centre": "H 2.01 -1.33 -0.69; O -0.96 2.34 -0.57; H 0.10 -2.60 -0.03; H 0.33 1.51 2.31; O 1.57 2.61 -0.92; O 3.07 0.48 1.51; C 3.08 -1.50 -0.54; Si -2.57 2.44 -0.31; Si 0.22 3.49 -0.73; C -0.24 -3.54 -0.47; C 0.99 1.45 3.18; O -3.27 1.35 -1.26; H -0.18 -3.45 -1.56; H 0.80 0.49 3.68; O -2.89 2.13 1.24; Si 3.83 0.01 0.16; O -2.92 -2.63 -0.35; H 3.21 -2.35 0.13"}}, "cell 4": {"energy_above_the_free_gas_eV": {"r²SCAN+rVV10": -0.55, "rev-vdW-DF2": -0.54, "PBE0-D3(BJ)": -0.5, "r²SCAN": -0.47}, "r²SCAN+rVV10": {"zero-point_energy_above_the_free_gas's_eV": 0.07, "gas's_wavenumbers_per_cm": [40, 70, 190, 720, 860, 3390], "gas's_bonds_Å": [0.959], "nearest_contacts_Å": "H···O 1.63, H···H 2.62, H···Si 2.65, F···H 2.70, H···Si 2.76, F···H 2.77", "gas's_Bader_charge": -0.05, "from_its_centre_to_the_untouched_film's_nearest_atom_Å": 2.67, "film's_largest_move_Å": "H 0.30", "film's_strain_energy_eV": 0.06, "film's_bonds_changed": "none", "gas's_atoms_from_its_centre_Å": "F -0.01 0.03 -0.03; H 0.23 -0.60 0.65", "film's_atoms_within_4_Å_of_that_centre": "O 0.79 -1.62 1.79; H -2.46 -0.99 -0.56; H 1.81 2.10 0.20; H -1.89 -0.26 2.15; H 0.51 -0.02 -2.88; H 1.09 1.64 -2.70; H 1.88 -2.64 -0.84; Si 2.38 -1.93 1.45; O 3.12 -0.51 1.22; C -1.87 -1.21 2.70; O 3.24 -0.18 -1.36; C 1.26 0.70 -3.23; Si -0.15 -1.69 3.15; H -2.14 -2.52 -1.39; C -2.92 -1.93 -0.88; C 2.90 2.17 0.26; Si 3.65 0.50 0.06; H -2.33 -1.97 2.06; C 2.47 -3.04 -0.01"}}, "cell 5": {"energy_above_the_free_gas_eV": {"r²SCAN+rVV10": -0.51, "rev-vdW-DF2": -0.5, "PBE0-D3(BJ)": -0.47, "r²SCAN": -0.44}, "r²SCAN+rVV10": {"zero-point_energy_above_the_free_gas's_eV": 0.07, "gas's_wavenumbers_per_cm": [30, 50, 180, 700, 780, 3500], "gas's_bonds_Å": [0.954], "nearest_contacts_Å": "H···O 1.66, H···Si 2.77, H···H 2.79, F···H 2.82, H···Si 2.83, H···O 2.95", "gas's_Bader_charge": -0.04, "from_its_centre_to_the_untouched_film's_nearest_atom_Å": 2.65, "film's_largest_move_Å": "H 0.15", "film's_strain_energy_eV": 0.04, "film's_bonds_changed": "none", "gas's_atoms_from_its_centre_Å": "F -0.03 0.00 -0.04; H 0.61 0.00 0.67", "film's_atoms_within_4_Å_of_that_centre": "O 1.81 0.12 1.81; H 0.89 -2.65 -0.30; H 1.32 2.70 0.68; H 2.21 2.09 -0.72; H 0.34 2.33 -2.25; C 2.31 2.43 0.31; H -2.18 -0.18 -2.57; O 0.71 -2.13 2.71; Si 3.05 1.12 1.36; H -2.52 -1.53 2.01; Si 1.78 -0.96 3.06; C 1.83 -3.22 -0.30; H 2.62 -2.55 -0.67; H -2.37 -0.13 3.07"}}}, "run_times": ["r²SCAN+rVV10 relaxation and vibrations of the free gas, in VASP (2 atoms): 341 s on 16 vCPUs (Intel Xeon).", "single points in r²SCAN+rVV10, then rev-vdW-DF2, then r²SCAN, then PBE0-D3(BJ), in VASP, 16 runs (2 to 146 atoms): 238 to 2,682 s each on 16 vCPUs (AMD EPYC, Intel Xeon).", "r²SCAN+rVV10 relaxation of the film alone, in VASP, 7 runs (144 atoms): 348 to 1,254 s each on 16 vCPUs (AMD EPYC, Intel Xeon).", "the search for sites and paths with the learned potential PET-MAD-S 1.6, 5 runs (146 atoms): 8,120 to 11,006 s each on 16 vCPUs (AMD EPYC).", "r²SCAN+rVV10 relaxation of the gas at a site, in VASP, 20 runs (146 atoms): 326 to 975 s each on 16 vCPUs (AMD EPYC, Intel Xeon).", "r²SCAN+rVV10 search for the saddle at a top, in VASP, 76 runs (146 atoms): 444 to 5,713 s each on 16 vCPUs (AMD EPYC, Intel Xeon).", "r²SCAN+rVV10 relaxations from both sides of the highest top, in VASP, 5 runs (146 atoms): 1,290 to 2,082 s each on 16 vCPUs (AMD EPYC, Intel Xeon).", "single points in r²SCAN+rVV10, in VASP, 10 runs (144 atoms): 388 to 876 s each on 16 vCPUs (AMD EPYC, Intel Xeon).", "r²SCAN+rVV10 vibrations of the gas in the held film, in VASP, 10 runs (146 atoms): 978 to 1,911 s each on 16 vCPUs (AMD EPYC, Intel Xeon)."]}